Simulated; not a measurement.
{"formula": "Sc4Rh2PdSn", "space_group": "R-3m", "property": "electric field gradients and quadrupole couplings", "method": {"name": "r²SCAN", "program": "our DFT code", "known_error": "In our tests on 74 crystals, 83 quadrupole couplings of various elements lay typically 10% from the measured ones, and within 25% four times in five, though small ones can be far off."}, "notes": ["The gradients are for atoms at rest. Vzz is the tensor's principal value of largest size. A coupling is the size of eQVzz/h, for the isotope's tabulated quadrupole moment Q (Stone, IAEA, INDC(NDS)-0833, 2021). A site's number counts its element's sites in the structure's order.", "Spin–orbit coupling is left out, which can move the gradients at and beside Sn. In our tests it moved some heavy elements' by next to nothing, and Bi's in Bi₂Se₃ by over half.", "The gradient at Pd is what is left of large parts that cancel. In our repeats of gradients over 0.3 × 10²¹ V/m² that passed our other checks, our DFT code's and VASP's sizes differed by over a quarter at 3 of 36 sites of Pd and 12 of 55 of Pt."], "caution": "Some of these results are doubtful; see the notes after them.", "structure": {"cell": {"a": 4.688, "c": 23.153}, "sites": [["Sc", "6c", 0, 0, 0.1183], ["Sc", "6c", 0, 0, 0.3702], ["Rh", "6c", 0, 0, 0.2497], ["Pd", "3a", 0, 0, 0], ["Sn", "3b", 0, 0, 0.5]], "relaxed_in": "r²SCAN", "starting_structure": "a calculated one from the Alexandria database"}, "values": {"sites": {"Sc1": {"Vzz_1e21_V_per_m2": -0.1, "asymmetry": 0.0, "Vzz_axis": "along c (along its bonds to Pd and Rh)", "isotope": "45Sc", "quadrupole_coupling_size_MHz": 0.545, "highest_NQR_line_MHz": 0.117}, "Sc2": {"Vzz_1e21_V_per_m2": 0.4, "asymmetry": 0.0, "Vzz_axis": "along c (along its bonds to Rh and Sn)", "isotope": "45Sc", "quadrupole_coupling_size_MHz": 2.11, "highest_NQR_line_MHz": 0.451}, "Rh": {"Vzz_1e21_V_per_m2": -0.05, "asymmetry": 0.0}, "Pd": {"Vzz_1e21_V_per_m2": 1.4, "asymmetry": 0.0, "isotope": "105Pd", "quadrupole_coupling_size_MHz": 22.4, "highest_NQR_line_MHz": 6.71}, "Sn": {"Vzz_1e21_V_per_m2": 0.23, "asymmetry": 0.0}}}, "ground_state": {"method": "r²SCAN", "program": "our DFT code", "energy_above_hull_meV_per_atom": 102, "magnetic_order": "none"}, "notes_on_the_results": {"notes": ["At Sc1, a coarser mesh of k-points changes the gradient by 8%.", "At Rh, Pd and Sn, a coarser mesh of k-points may change the gradient by up to a quarter, or by 0.04 × 10²¹ V/m² where it is small."]}, "run_times": {"this_property": ["Our DFT code, r²SCAN single point with electric field gradients, 2 runs (8 atoms): 14 s (1,372 k-points) and 20 s (2,916 k-points) on 16 vCPUs (Intel Xeon)."]}}